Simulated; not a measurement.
{"formula": "AgPuS2", "space_group": "P2_1/m", "property": "effective masses", "method": {"name": "r²SCAN without spin–orbit coupling or phonons, as the bare bands' conductivity masses, averaged over each edge's carriers at 300 K", "program": "The DFT code and BoltzTraP2 26.3.1"}, "notes": ["A carrier's mass is the harmonic mean over directions.", "The distance to the next band is the least at one k-point, among the states within 0.1 eV of the edge.", "The moments are held in their order, which a real crystal may have lost at 300 K. Another order, even of nearly the same energy, can halve or double a heavy mass.", "In reality an actinide's 5f bands are much changed by spin–orbit coupling and by correlation, which are left out, so the figures for any edge that is made of them are only a rough guide.", "Coordinates of k are in the reciprocal axes of the conventional cell.", "The remaining notes are on the crystal's structure and ground state.", "A partly filled 5f shell has several states in r²SCAN, and a calculation can end in one that is up to 0.1 eV per atom above the lowest, with another gap and another ranking of the magnetic orders.", "r²SCAN puts the filled 5f levels of plutonium too high and the empty ones too low, so the real gap may be much wider than r²SCAN's.", "With spin–orbit coupling a gap in r²SCAN is usually too narrow, so it needn't be nearer the real one than the gap without.", "r²SCAN can choose the wrong magnetic order, or give one to a crystal that really has none."], "caution": "Some of these results are doubtful; see the notes after them.", "structure": {"cell": {"a": 6.57, "b": 4.145, "c": 7.286, "beta": 92.83}, "sites": [["Ag", "2e", 0.0931, 0.25, 0.3655], ["Pu", "2e", 0.4934, 0.25, 0.7579], ["S", "2e", 0.2835, 0.25, 0.0784], ["S", "2e", 0.7221, 0.25, 0.4356]], "relaxed_in": "r²SCAN", "starting_structure": "a calculated one from the Alexandria database"}, "values": {"electron_mass_mₑ": 8.3, "electron_masses_by_direction_mₑ": {"along b": 6.4, "at 14° from c": 6.5, "at 14° from the normal to the bc plane": 21}, "electron_density_of_states_mass_mₑ": 9.3, "effective_density_of_conduction_states_at_300_K_per_cm3": 7.1e+20, "conduction_bottom_at": "zone-boundary point k = (0, 0.5, 0.5)", "distance_to_the_next_conduction_band_of_its_spin_eV": 0.0, "hole_mass_mₑ": 9.2, "hole_masses_by_direction_mₑ": {"at 11° from c": 4.5, "along b": 12, "at 11° from the normal to the bc plane": 47}, "hole_density_of_states_mass_mₑ": 8.3, "effective_density_of_valence_states_at_300_K_per_cm3": 6e+20, "valence_top_at": "Γ", "distance_to_the_next_valence_band_of_its_spin_eV": 0.04}, "ground_state": {"method": "r²SCAN", "program": "dft", "energy_above_hull_meV_per_atom": 34, "magnetic_order": "antiferromagnetic"}, "notes_on_the_results": {"notes": ["The gap of these bands, 0.77 eV, is well under HSE06's, 2.52, so their edges may be other states than the real ones, or have other shapes.", "The remaining notes are on the crystal's structure and ground state.", "The ground state's moments on plutonium are the spins alone, without the orbital moments that spin–orbit coupling brings. The real moments on plutonium, and their order, may be quite different, or they may vanish."], "on_the_method": {"known_error": "We have no test on magnets or on bands as narrow as its electrons' and holes', whose masses depend strongly on the functional, and whose real carriers often hop as small polarons."}}, "run_times": {"this_property": ["r²SCAN single point with band energies, 5 runs (8 atoms, 192 k-points, spin-polarised): from 75 s (bands at 84 k-points) to 1.9 min (bands at 296 k-points) on 16 vCPUs (Intel Xeon), summing to 7.5 min.", "BoltzTraP2, band interpolation and Boltzmann transport (8 atoms, 10 bands, 522 irreducible k-points): 14 s on 4 vCPUs (Intel Xeon).", "Together these used 2.0 vCPU-hours."]}}